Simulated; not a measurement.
{"material": "amorphous Al₀.₆Hf₀.₄O₁.₇ on GaN", "family": "amorphous insulators on GaN and silicon carbide", "design": {"channel": "GaN", "host": "Al", "guest": "Hf", "share": 0.4, "nitrogen": 0}, "what": "one periodic stack of amorphous Al₀.₆Hf₀.₄O₁.₇ and GaN(0001), with two interfaces", "formula": "Al26Ga120Hf17H18N120O82", "method": "Quenched from the melt with the learned potential PET-MAD, and partly relaxed in r²SCAN with the channel's inner planes held. The barriers use this stack's line-up, HSE06 edges for the channel, and dielectric-dependent PBE0 edges for the vibrating glass. The channel is two mirrored halves, whose backs are capped with hydrogen and face each other across a gap.", "check_against_measurements": {"summary": "Barriers for holes were compared with 18 photoemission values from three groups, mostly of simple oxides on GaN. A change of insulator within one group's values was 0.63 eV off, against 1.03 eV for predicting no change, but among the metal oxides alone it was hardly better than predicting no change. Barriers for electrons failed the same check (1.6 eV off, no better than no change), and oxynitrides, the interface's own dipole and the other properties are unchecked.", "properties": {"barrier for holes": {"bar": "missed, with an error in a change of 0.63 eV, where 0.5 was allowed and predicting no change gives 1.03", "least_change_taken_as_resolved": "0.65 eV"}}, "failed": {"barrier for electrons": "an error in a change of 1.63 eV, against a bar of 0.50 and 1.60 for predicting no change"}}, "known_limit": "Against 12 measured cases on GaN and SiC, ten of this method's conduction edges were within about 0.8 eV, as often high as low. MgO's was about 3 eV too low, and that of an oxide of Al and Ti 1.5 eV too high. So a change in the barrier for electrons between insulators was no better than predicting none.", "caveats": ["By our own rule, a cell is partly crystallised if its cations' strongest Bragg peak is over half a perfect crystal's. Glassy ones have 0.15 to 0.4 of it, and some lie between.", "The hybrid's gaps of these glasses can miss those of real films by about 2 eV either way. Silica's is 9.9 eV against a measured 8.9 (Afanas'ev and Stesmans, 2000), and MgO's barriers on GaN are 2.3 eV for holes and 0.1 for electrons, against a measured 1.2 and 2.8 (Supardan and colleagues, 2019)."], "against_photoemission": "This very pair wasn't compared. In the check's Al₂O₃ on GaN, the insulator's conduction edge over the channel's valence edge is 0.13 eV above the median of 3 series of measurements (whose values span 0.8 eV), and the barrier for holes is within 0.1 eV of the median of 2 series of measurements (whose values span 0.8 eV). In the check's Al₀.₆₄Ti₀.₃₆O₁.₆₈ on GaN, the insulator's conduction edge over the channel's valence edge is 1.55 eV above one group's measured value, and the barrier for holes is 0.66 eV above one group's measured value. This design may miss by another amount.", "quench_ps": 13.8, "partly_crystallised": false, "strongest_bragg_peak_of_the_cations": 0.244, "barriers_ev": {"electrons": 2.287, "holes": 1.367}, "r2scan_gap_at_one_k_point_ev": 2.341, "largest_force_left_ev_angstrom": 0.07, "structure_from_learned_potential": {"lattice_angstrom": [[9.567, 5.524, 0.0], [-9.567, 5.524, 0.0], [0.0, 0.0, 45.711]], "sites_fractional": [["Ga", 0.004, 0.4995, 0.616], ["Ga", 0.1655, 0.8324, 0.612], ["Ga", 0.9998, 0.9947, 0.6143], ["Ga", 0.1635, 0.3288, 0.6107], ["Ga", 0.3303, 0.6627, 0.6101], ["Ga", 0.3274, 0.1629, 0.6124], ["Ga", 0.4994, 0.496, 0.6154], ["Ga", 0.6602, 0.8296, 0.6138], ["Ga", 0.4991, 0.9974, 0.6115], ["Ga", 0.6619, 0.3279, 0.6151], ["Ga", 0.8245, 0.6554, 0.6176], ["Ga", 0.8379, 0.1704, 0.6145], ["N", 0.1625, 0.6638, 0.5989], ["N", 0.3329, 0.999, 0.5989], ["N", 0.1597, 0.1603, 0.5981], ["N", 0.3342, 0.4964, 0.5993], ["N", 0.4988, 0.8314, 0.5983], ["N", 0.4978, 0.33, 0.5997], ["N", 0.6629, 0.6646, 0.601], ["N", 0.8312, 0.9975, 0.6014], ["N", 0.6688, 0.1654, 0.6004], ["N", 0.8336, 0.4931, 0.6016], ["N", 0.9923, 0.8246, 0.6008], ["N", 0.9991, 0.3349, 0.5993], ["Ga", 0.165, 0.6656, 0.5565], ["Ga", 0.3332, 0.0, 0.5564], ["Ga", 0.1654, 0.1652, 0.5562], ["Ga", 0.3346, 0.4994, 0.5566], ["Ga", 0.5007, 0.8335, 0.5561], ["Ga", 0.5002, 0.3333, 0.5572], ["Ga", 0.6665, 0.6662, 0.5578], ["Ga", 0.8333, 0.9998, 0.5577], ["Ga", 0.6677, 0.1676, 0.5573], ["Ga", 0.8339, 0.4993, 0.5583], ["Ga", 0.9978, 0.8316, 0.5577], ["Ga", 0.9994, 0.3342, 0.5568], ["N", 0.0, 0.5, 0.543], ["N", 0.1667, 0.8333, 0.543], ["N", 0.0, 0.0, 0.543], ["N", 0.1667, 0.3333, 0.543], ["N", 0.3333, 0.6667, 0.543], ["N", 0.3333, 0.1667, 0.543], ["N", 0.5, 0.5, 0.543], ["N", 0.6667, 0.8333, 0.543], ["N", 0.5, 0.0, 0.543], ["N", 0.6667, 0.3333, 0.543], ["N", 0.8333, 0.6667, 0.543], ["N", 0.8333, 0.1667, 0.543], ["Ga", 0.0, 0.5, 0.5002], ["Ga", 0.1667, 0.8333, 0.5002], ["Ga", 0.0, 0.0, 0.5002], ["Ga", 0.1667, 0.3333, 0.5002], ["Ga", 0.3333, 0.6667, 0.5002], ["Ga", 0.3333, 0.1667, 0.5002], ["Ga", 0.5, 0.5, 0.5002], ["Ga", 0.6667, 0.8333, 0.5002], ["Ga", 0.5, 0.0, 0.5002], ["Ga", 0.6667, 0.3333, 0.5002], ["Ga", 0.8333, 0.6667, 0.5002], ["Ga", 0.8333, 0.1667, 0.5002], ["N", 0.1667, 0.6667, 0.4862], ["N", 0.3333, 1.0, 0.4862], ["N", 0.1667, 0.1667, 0.4862], ["N", 0.3333, 0.5, 0.4862], ["N", 0.5, 0.8333, 0.4862], ["N", 0.5, 0.3333, 0.4862], ["N", 0.6667, 0.6667, 0.4862], ["N", 0.8333, 1.0, 0.4862], ["N", 0.6667, 0.1667, 0.4862], ["N", 0.8333, 0.5, 0.4862], ["N", 0.0, 0.8333, 0.4862], ["N", 1.0, 0.3333, 0.4862], ["Ga", 0.1667, 0.6667, 0.4434], ["Ga", 0.3333, 1.0, 0.4434], ["Ga", 0.1667, 0.1667, 0.4434], ["Ga", 0.3333, 0.5, 0.4434], ["Ga", 0.5, 0.8333, 0.4434], ["Ga", 0.5, 0.3333, 0.4434], ["Ga", 0.6667, 0.6667, 0.4434], ["Ga", 0.8333, 1.0, 0.4434], ["Ga", 0.6667, 0.1667, 0.4434], ["Ga", 0.8333, 0.5, 0.4434], ["Ga", 0.0, 0.8333, 0.4434], ["Ga", 1.0, 0.3333, 0.4434], ["N", 0.0, 0.5, 0.4294], ["N", 0.1667, 0.8333, 0.4294], ["N", 0.0, 0.0, 0.4294], ["N", 0.1667, 0.3333, 0.4294], ["N", 0.3333, 0.6667, 0.4294], ["N", 0.3333, 0.1667, 0.4294], ["N", 0.5, 0.5, 0.4294], ["N", 0.6667, 0.8333, 0.4294], ["N", 0.5, 0.0, 0.4294], ["N", 0.6667, 0.3333, 0.4294], ["N", 0.8333, 0.6667, 0.4294], ["N", 0.8333, 0.1667, 0.4294], ["Ga", 0.0, 0.5, 0.3865], ["Ga", 0.1667, 0.8333, 0.3865], ["Ga", 0.0, 0.0, 0.3865], ["Ga", 0.1667, 0.3333, 0.3865], ["Ga", 0.3333, 0.6667, 0.3865], ["Ga", 0.3333, 0.1667, 0.3865], ["Ga", 0.5, 0.5, 0.3865], ["Ga", 0.6667, 0.8333, 0.3865], ["Ga", 0.5, 0.0, 0.3865], ["Ga", 0.6667, 0.3333, 0.3865], ["Ga", 0.8333, 0.6667, 0.3865], ["Ga", 0.8333, 0.1667, 0.3865], ["N", 0.1667, 0.6667, 0.3725], ["N", 0.3333, 1.0, 0.3725], ["N", 0.1667, 0.1667, 0.3725], ["N", 0.3333, 0.5, 0.3725], ["N", 0.5, 0.8333, 0.3725], ["N", 0.5, 0.3333, 0.3725], ["N", 0.6667, 0.6667, 0.3725], ["N", 0.8333, 1.0, 0.3725], ["N", 0.6667, 0.1667, 0.3725], ["N", 0.8333, 0.5, 0.3725], ["N", 0.0, 0.8333, 0.3725], ["N", 1.0, 0.3333, 0.3725], ["H", 0.3333, 1.0, 0.3502], ["H", 0.1667, 0.1667, 0.3502], ["H", 0.3333, 0.5, 0.3502], ["H", 0.5, 0.8333, 0.3502], ["H", 0.6667, 0.6667, 0.3502], ["H", 0.6667, 0.1667, 0.3502], ["H", 0.8333, 0.5, 0.3502], ["H", 0.0, 0.8333, 0.3502], ["H", 1.0, 0.3333, 0.3502], ["Ga", 0.9903, 0.493, 0.9978], ["Ga", 0.1626, 0.834, 0.002], ["Ga", 0.9999, 0.0083, 0.0011], ["Ga", 0.1703, 0.3405, 0.9994], ["Ga", 0.3298, 0.6738, 0.0004], ["Ga", 0.3319, 0.1703, 0.0001], ["Ga", 0.5016, 0.5049, 0.0002], ["Ga", 0.6721, 0.8386, 0.0005], ["Ga", 0.5008, 0.0053, 0.0004], ["Ga", 0.666, 0.3408, 0.0018], ["Ga", 0.8347, 0.6709, 0.0025], ["Ga", 0.832, 0.1704, 0.9971], ["N", 0.1596, 0.6637, 0.0136], ["N", 0.3315, 0.0021, 0.0141], ["N", 0.1685, 0.1726, 0.0142], ["N", 0.3355, 0.5094, 0.0133], ["N", 0.5015, 0.8376, 0.0127], ["N", 0.4945, 0.3371, 0.0149], ["N", 0.6666, 0.6695, 0.0148], ["N", 0.8332, 0.0051, 0.0148], ["N", 0.6665, 0.1714, 0.0135], ["N", 0.833, 0.5041, 0.0151], ["N", 0.0006, 0.8409, 0.0146], ["N", 0.0005, 0.3324, 0.0132], ["Ga", 0.1649, 0.665, 0.0566], ["Ga", 0.3334, 0.0008, 0.0569], ["Ga", 0.1672, 0.1678, 0.0568], ["Ga", 0.3336, 0.5009, 0.0565], ["Ga", 0.5006, 0.8339, 0.0565], ["Ga", 0.499, 0.3338, 0.0571], ["Ga", 0.6664, 0.6668, 0.0572], ["Ga", 0.8335, 0.0013, 0.0568], ["Ga", 0.6677, 0.1672, 0.0564], ["Ga", 0.834, 0.5003, 0.0572], ["Ga", 0.0001, 0.8348, 0.0573], ["Ga", 0.9997, 0.3326, 0.0559], ["N", 0.0, 0.5, 0.0708], ["N", 0.1667, 0.8333, 0.0708], ["N", 0.0, 0.0, 0.0708], ["N", 0.1667, 0.3333, 0.0708], ["N", 0.3333, 0.6667, 0.0708], ["N", 0.3333, 0.1667, 0.0708], ["N", 0.5, 0.5, 0.0708], ["N", 0.6667, 0.8333, 0.0708], ["N", 0.5, 0.0, 0.0708], ["N", 0.6667, 0.3333, 0.0708], ["N", 0.8333, 0.6667, 0.0708], ["N", 0.8333, 0.1667, 0.0708], ["Ga", 0.0, 0.5, 0.1136], ["Ga", 0.1667, 0.8333, 0.1136], ["Ga", 0.0, 0.0, 0.1136], ["Ga", 0.1667, 0.3333, 0.1136], ["Ga", 0.3333, 0.6667, 0.1136], ["Ga", 0.3333, 0.1667, 0.1136], ["Ga", 0.5, 0.5, 0.1136], ["Ga", 0.6667, 0.8333, 0.1136], ["Ga", 0.5, 0.0, 0.1136], ["Ga", 0.6667, 0.3333, 0.1136], ["Ga", 0.8333, 0.6667, 0.1136], ["Ga", 0.8333, 0.1667, 0.1136], ["N", 0.1667, 0.6667, 0.1276], ["N", 0.3333, 1.0, 0.1276], ["N", 0.1667, 0.1667, 0.1276], ["N", 0.3333, 0.5, 0.1276], ["N", 0.5, 0.8333, 0.1276], ["N", 0.5, 0.3333, 0.1276], ["N", 0.6667, 0.6667, 0.1276], ["N", 0.8333, 1.0, 0.1276], ["N", 0.6667, 0.1667, 0.1276], ["N", 0.8333, 0.5, 0.1276], ["N", 0.0, 0.8333, 0.1276], ["N", 1.0, 0.3333, 0.1276], ["Ga", 0.1667, 0.6667, 0.1705], ["Ga", 0.3333, 1.0, 0.1705], ["Ga", 0.1667, 0.1667, 0.1705], ["Ga", 0.3333, 0.5, 0.1705], ["Ga", 0.5, 0.8333, 0.1705], ["Ga", 0.5, 0.3333, 0.1705], ["Ga", 0.6667, 0.6667, 0.1705], ["Ga", 0.8333, 1.0, 0.1705], ["Ga", 0.6667, 0.1667, 0.1705], ["Ga", 0.8333, 0.5, 0.1705], ["Ga", 0.0, 0.8333, 0.1705], ["Ga", 1.0, 0.3333, 0.1705], ["N", 0.0, 0.5, 0.1845], ["N", 0.1667, 0.8333, 0.1845], ["N", 0.0, 0.0, 0.1845], ["N", 0.1667, 0.3333, 0.1845], ["N", 0.3333, 0.6667, 0.1845], ["N", 0.3333, 0.1667, 0.1845], ["N", 0.5, 0.5, 0.1845], ["N", 0.6667, 0.8333, 0.1845], ["N", 0.5, 0.0, 0.1845], ["N", 0.6667, 0.3333, 0.1845], ["N", 0.8333, 0.6667, 0.1845], ["N", 0.8333, 0.1667, 0.1845], ["Ga", 0.0, 0.5, 0.2273], ["Ga", 0.1667, 0.8333, 0.2273], ["Ga", 0.0, 0.0, 0.2273], ["Ga", 0.1667, 0.3333, 0.2273], ["Ga", 0.3333, 0.6667, 0.2273], ["Ga", 0.3333, 0.1667, 0.2273], ["Ga", 0.5, 0.5, 0.2273], ["Ga", 0.6667, 0.8333, 0.2273], ["Ga", 0.5, 0.0, 0.2273], ["Ga", 0.6667, 0.3333, 0.2273], ["Ga", 0.8333, 0.6667, 0.2273], ["Ga", 0.8333, 0.1667, 0.2273], ["N", 0.1667, 0.6667, 0.2413], ["N", 0.3333, 1.0, 0.2413], ["N", 0.1667, 0.1667, 0.2413], ["N", 0.3333, 0.5, 0.2413], ["N", 0.5, 0.8333, 0.2413], ["N", 0.5, 0.3333, 0.2413], ["N", 0.6667, 0.6667, 0.2413], ["N", 0.8333, 1.0, 0.2413], ["N", 0.6667, 0.1667, 0.2413], ["N", 0.8333, 0.5, 0.2413], ["N", 0.0, 0.8333, 0.2413], ["N", 1.0, 0.3333, 0.2413], ["H", 0.3333, 1.0, 0.2636], ["H", 0.1667, 0.1667, 0.2636], ["H", 0.3333, 0.5, 0.2636], ["H", 0.5, 0.8333, 0.2636], ["H", 0.6667, 0.6667, 0.2636], ["H", 0.6667, 0.1667, 0.2636], ["H", 0.8333, 0.5, 0.2636], ["H", 0.0, 0.8333, 0.2636], ["H", 1.0, 0.3333, 0.2636], ["O", 0.8171, 0.015, 0.7025], ["O", 0.011, 0.049, 0.9606], ["O", 0.6289, 0.1431, 0.7052], ["O", 0.2714, 0.2302, 0.7531], ["Hf", 0.5961, 0.2707, 0.872], ["O", 0.5008, 0.7596, 0.7904], ["Hf", 0.2568, 0.4048, 0.7474], ["Al", 0.1817, 0.6893, 0.6704], ["O", 0.858, 0.4238, 0.7572], ["O", 0.716, 0.8393, 0.9608], ["O", 0.2523, 0.2922, 0.8511], ["O", 0.6513, 0.8607, 0.6558], ["O", 0.3068, 0.8938, 0.9091], ["O", 0.5221, 0.7182, 0.9144], ["Hf", 0.2123, 0.1234, 0.8287], ["O", 0.0801, 0.1128, 0.7986], ["Al", 0.5276, 0.1298, 0.6752], ["Hf", 0.1311, 0.9512, 0.6842], ["O", 0.0459, 0.3035, 0.763], ["O", 0.7742, 0.5954, 0.6545], ["O", 0.9724, 0.1045, 0.8616], ["O", 0.1973, 0.14, 0.7017], ["O", 0.3399, 0.8071, 0.8301], ["Al", 0.8394, 0.0045, 0.9443], ["Hf", 0.5967, 0.9513, 0.7721], ["O", 0.4212, 0.2612, 0.8181], ["O", 0.8073, 0.064, 0.8035], ["Hf", 0.3665, 0.5579, 0.9357], ["Al", 0.4579, 0.1604, 0.7929], ["Hf", 0.3793, 0.1606, 0.7265], ["O", 0.0168, 0.7002, 0.7543], ["O", 0.9336, 0.3197, 0.7079], ["O", 0.2866, 0.5353, 0.8425], ["Al", 0.9083, 0.6673, 0.7203], ["O", 0.5418, 0.0593, 0.8033], ["O", 0.5246, 0.5499, 0.9594], ["Al", 0.9392, 0.1274, 0.7756], ["O", 0.6932, 0.2941, 0.911], ["O", 0.4881, 0.4617, 0.6557], ["Al", 0.9125, 0.456, 0.8368], ["Hf", 0.8259, 0.1361, 0.8429], ["O", 0.7964, 0.1225, 0.9588], ["O", 0.3572, 0.0358, 0.6923], ["O", 0.3405, 0.4876, 0.7894], ["O", 0.8317, 0.955, 0.9071], ["O", 0.7403, 0.2728, 0.845], ["O", 0.6222, 0.3388, 0.9637], ["O", 0.4201, 0.9029, 0.7519], ["Al", 0.1743, 0.1866, 0.9446], ["O", 0.3334, 0.6911, 0.6494], ["O", 0.7221, 0.6593, 0.9078], ["O", 0.1648, 0.8278, 0.6523], ["O", 0.279, 0.1456, 0.6511], ["Hf", 0.4168, 0.4615, 0.8319], ["O", 0.005, 0.8479, 0.9097], ["Al", 0.8844, 0.6825, 0.8907], ["O", 0.8417, 0.7818, 0.8615], ["Hf", 0.5742, 0.6361, 0.7671], ["Hf", 0.2788, 0.6345, 0.8093], ["O", 0.6389, 0.9602, 0.8567], ["O", 0.8782, 0.1755, 0.6551], ["O", 0.5673, 0.648, 0.8521], ["Hf", 0.2301, 0.779, 0.7346], ["O", 0.9892, 0.3444, 0.8444], ["O", 0.4483, 0.537, 0.7349], ["O", 0.6886, 0.832, 0.7498], ["Al", 0.8436, 0.9101, 0.7284], ["O", 0.0646, 0.5646, 0.8073], ["Hf", 0.1076, 0.322, 0.8794], ["O", 0.1682, 0.5668, 0.746], ["O", 0.1984, 0.961, 0.7369], ["O", 0.1527, 0.8135, 0.9608], ["O", 0.8219, 0.5188, 0.8101], ["O", 0.1173, 0.1639, 0.9083], ["O", 0.1955, 0.3847, 0.7031], ["O", 0.8745, 0.5601, 0.8627], ["O", 0.7628, 0.4931, 0.7077], ["O", 0.7286, 0.5892, 0.754], ["O", 0.7778, 0.1084, 0.752], ["Al", 0.4911, 0.9583, 0.8378], ["O", 0.543, 0.2567, 0.7587], ["Al", 0.8317, 0.9985, 0.665], ["Hf", 0.5092, 0.1847, 0.9394], ["O", 0.3186, 0.1646, 0.9582], ["Al", 0.6978, 0.4193, 0.744], ["Al", 0.1454, 0.0515, 0.7658], ["O", 0.1603, 0.3271, 0.6507], ["Al", 0.8866, 0.412, 0.9245], ["O", 0.4477, 0.0663, 0.8586], ["Al", 0.0058, 0.9976, 0.8893], ["Al", 0.3082, 0.0131, 0.8849], ["Al", 0.6914, 0.6796, 0.9446], ["Al", 0.6448, 0.453, 0.6748], ["O", 0.4838, 0.3266, 0.7004], ["O", 0.6195, 0.2933, 0.6554], ["O", 0.9755, 0.3481, 0.9035], ["O", 0.9756, 0.0153, 0.7527], ["Hf", 0.7319, 0.5991, 0.8379], ["O", 0.596, 0.5523, 0.8045], ["O", 0.9373, 0.5942, 0.9174], ["O", 0.9744, 0.9706, 0.6556], ["O", 0.9206, 0.8275, 0.7087], ["O", 0.9347, 0.4371, 0.9612], ["O", 0.1624, 0.0045, 0.866], ["Hf", 0.3049, 0.3128, 0.6759], ["Al", 0.9968, 0.4073, 0.7422], ["Al", 0.3136, 0.8436, 0.9439], ["O", 0.056, 0.5082, 0.6577], ["O", 0.2203, 0.355, 0.9596], ["Al", 0.944, 0.5723, 0.7818], ["O", 0.3348, 0.7734, 0.697], ["O", 0.2754, 0.4605, 0.9014], ["Al", 0.4722, 0.8298, 0.6683], ["O", 0.2696, 0.0396, 0.7914], ["O", 0.0797, 0.7183, 0.7004], ["O", 0.4609, 0.9982, 0.9596], ["O", 0.506, 0.9913, 0.6524], ["O", 0.3203, 0.6927, 0.9579], ["Al", 0.0458, 0.3515, 0.6757], ["Hf", 0.6628, 0.7909, 0.8828], ["Al", 0.7826, 0.1509, 0.7147], ["O", 0.419, 0.1847, 0.9013], ["O", 0.5822, 0.4322, 0.8587], ["O", 0.8447, 0.6908, 0.9621], ["Al", 0.9969, 0.7426, 0.9401]]}, "structure_after_r2scan": {"lattice_angstrom": [[9.567, 5.524, 0.0], [-9.567, 5.524, 0.0], [0.0, 0.0, 45.711]], "sites_fractional": [["Ga", 0.0044, 0.4989, 0.6162], ["Ga", 0.1655, 0.8317, 0.6123], ["Ga", 0.0001, 0.994, 0.6145], ["Ga", 0.1639, 0.328, 0.611], ["Ga", 0.3304, 0.6623, 0.6102], ["Ga", 0.3282, 0.1631, 0.6124], ["Ga", 0.4998, 0.4952, 0.6156], ["Ga", 0.6601, 0.829, 0.6138], ["Ga", 0.4991, 0.9968, 0.6114], ["Ga", 0.6624, 0.3273, 0.6151], ["Ga", 0.8247, 0.6545, 0.6177], ["Ga", 0.838, 0.1693, 0.6145], ["N", 0.1626, 0.6634, 0.5989], ["N", 0.3328, 0.9982, 0.599], ["N", 0.1598, 0.1597, 0.5982], ["N", 0.3344, 0.496, 0.5995], ["N", 0.499, 0.8309, 0.5982], ["N", 0.4987, 0.3299, 0.5996], ["N", 0.6632, 0.6642, 0.601], ["N", 0.8314, 0.9966, 0.6012], ["N", 0.669, 0.1647, 0.6003], ["N", 0.834, 0.4924, 0.6016], ["N", 0.9927, 0.8242, 0.6008], ["N", 0.9996, 0.3343, 0.5995], ["Ga", 0.1649, 0.6657, 0.5567], ["Ga", 0.3331, 1.0, 0.5566], ["Ga", 0.1654, 0.1652, 0.5563], ["Ga", 0.3346, 0.4993, 0.5569], ["Ga", 0.5007, 0.8334, 0.5561], ["Ga", 0.5003, 0.3334, 0.5573], ["Ga", 0.6664, 0.6661, 0.558], ["Ga", 0.8333, 0.9997, 0.5577], ["Ga", 0.6678, 0.1676, 0.5573], ["Ga", 0.834, 0.4992, 0.5584], ["Ga", 0.9978, 0.8315, 0.5578], ["Ga", 0.9995, 0.3342, 0.557], ["N", 0.0, 0.5, 0.543], ["N", 0.1667, 0.8333, 0.543], ["N", 0.0, 0.0, 0.543], ["N", 0.1667, 0.3333, 0.543], ["N", 0.3333, 0.6667, 0.543], ["N", 0.3333, 0.1667, 0.543], ["N", 0.5, 0.5, 0.543], ["N", 0.6667, 0.8333, 0.543], ["N", 0.5, 0.0, 0.543], ["N", 0.6667, 0.3333, 0.543], ["N", 0.8333, 0.6667, 0.543], ["N", 0.8333, 0.1667, 0.543], ["Ga", 0.0, 0.5, 0.5002], ["Ga", 0.1667, 0.8333, 0.5002], ["Ga", 0.0, 0.0, 0.5002], ["Ga", 0.1667, 0.3333, 0.5002], ["Ga", 0.3333, 0.6667, 0.5002], ["Ga", 0.3333, 0.1667, 0.5002], ["Ga", 0.5, 0.5, 0.5002], ["Ga", 0.6667, 0.8333, 0.5002], ["Ga", 0.5, 0.0, 0.5002], ["Ga", 0.6667, 0.3333, 0.5002], ["Ga", 0.8333, 0.6667, 0.5002], ["Ga", 0.8333, 0.1667, 0.5002], ["N", 0.1667, 0.6667, 0.4862], ["N", 0.3333, 1.0, 0.4862], ["N", 0.1667, 0.1667, 0.4862], ["N", 0.3333, 0.5, 0.4862], ["N", 0.5, 0.8333, 0.4862], ["N", 0.5, 0.3333, 0.4862], ["N", 0.6667, 0.6667, 0.4862], ["N", 0.8333, 1.0, 0.4862], ["N", 0.6667, 0.1667, 0.4862], ["N", 0.8333, 0.5, 0.4862], ["N", 0.0, 0.8333, 0.4862], ["N", 1.0, 0.3333, 0.4862], ["Ga", 0.1667, 0.6667, 0.4434], ["Ga", 0.3333, 1.0, 0.4434], ["Ga", 0.1667, 0.1667, 0.4434], ["Ga", 0.3333, 0.5, 0.4434], ["Ga", 0.5, 0.8333, 0.4434], ["Ga", 0.5, 0.3333, 0.4434], ["Ga", 0.6667, 0.6667, 0.4434], ["Ga", 0.8333, 1.0, 0.4434], ["Ga", 0.6667, 0.1667, 0.4434], ["Ga", 0.8333, 0.5, 0.4434], ["Ga", 0.0, 0.8333, 0.4434], ["Ga", 1.0, 0.3333, 0.4434], ["N", 0.0, 0.5, 0.4294], ["N", 0.1667, 0.8333, 0.4294], ["N", 0.0, 0.0, 0.4294], ["N", 0.1667, 0.3333, 0.4294], ["N", 0.3333, 0.6667, 0.4294], ["N", 0.3333, 0.1667, 0.4294], ["N", 0.5, 0.5, 0.4294], ["N", 0.6667, 0.8333, 0.4294], ["N", 0.5, 0.0, 0.4294], ["N", 0.6667, 0.3333, 0.4294], ["N", 0.8333, 0.6667, 0.4294], ["N", 0.8333, 0.1667, 0.4294], ["Ga", 0.0, 0.5, 0.3865], ["Ga", 0.1667, 0.8333, 0.3865], ["Ga", 0.0, 0.0, 0.3865], ["Ga", 0.1667, 0.3333, 0.3865], ["Ga", 0.3333, 0.6667, 0.3865], ["Ga", 0.3333, 0.1667, 0.3865], ["Ga", 0.5, 0.5, 0.3865], ["Ga", 0.6667, 0.8333, 0.3865], ["Ga", 0.5, 0.0, 0.3865], ["Ga", 0.6667, 0.3333, 0.3865], ["Ga", 0.8333, 0.6667, 0.3865], ["Ga", 0.8333, 0.1667, 0.3865], ["N", 0.1667, 0.6667, 0.3725], ["N", 0.3333, 1.0, 0.3725], ["N", 0.1667, 0.1667, 0.3725], ["N", 0.3333, 0.5, 0.3725], ["N", 0.5, 0.8333, 0.3725], ["N", 0.5, 0.3333, 0.3725], ["N", 0.6667, 0.6667, 0.3725], ["N", 0.8333, 1.0, 0.3725], ["N", 0.6667, 0.1667, 0.3725], ["N", 0.8333, 0.5, 0.3725], ["N", 0.0, 0.8333, 0.3725], ["N", 1.0, 0.3333, 0.3725], ["H", 0.3333, 1.0, 0.3502], ["H", 0.1667, 0.1667, 0.3502], ["H", 0.3333, 0.5, 0.3502], ["H", 0.5, 0.8333, 0.3502], ["H", 0.6667, 0.6667, 0.3502], ["H", 0.6667, 0.1667, 0.3502], ["H", 0.8333, 0.5, 0.3502], ["H", 0.0, 0.8333, 0.3502], ["H", 1.0, 0.3333, 0.3502], ["Ga", 0.9932, 0.4931, 0.9979], ["Ga", 0.1653, 0.8343, 0.0018], ["Ga", 0.0028, 0.0088, 0.001], ["Ga", 0.1731, 0.3404, 0.9994], ["Ga", 0.3325, 0.6738, 0.0], ["Ga", 0.3351, 0.1702, 0.9997], ["Ga", 0.5048, 0.5052, 0.0], ["Ga", 0.675, 0.8387, 0.0003], ["Ga", 0.504, 0.0056, 0.0009], ["Ga", 0.6682, 0.3403, 0.0016], ["Ga", 0.8365, 0.6711, 0.0017], ["Ga", 0.8348, 0.1705, 0.9969], ["N", 0.1627, 0.6644, 0.0135], ["N", 0.3339, 0.0022, 0.0141], ["N", 0.1717, 0.173, 0.0142], ["N", 0.3383, 0.5098, 0.0131], ["N", 0.5041, 0.8374, 0.0128], ["N", 0.4971, 0.3372, 0.0147], ["N", 0.6694, 0.67, 0.0148], ["N", 0.836, 0.0053, 0.0148], ["N", 0.6698, 0.1717, 0.0137], ["N", 0.8352, 0.5046, 0.0148], ["N", 0.0029, 0.8407, 0.0143], ["N", 0.0033, 0.3324, 0.0132], ["Ga", 0.1653, 0.665, 0.0565], ["Ga", 0.3335, 0.0009, 0.0569], ["Ga", 0.1676, 0.1679, 0.0567], ["Ga", 0.3339, 0.501, 0.0564], ["Ga", 0.5009, 0.8338, 0.0565], ["Ga", 0.4992, 0.3338, 0.057], ["Ga", 0.6669, 0.6669, 0.0571], ["Ga", 0.8338, 0.0014, 0.0567], ["Ga", 0.6681, 0.1674, 0.0564], ["Ga", 0.8341, 0.5006, 0.057], ["Ga", 0.0002, 0.8347, 0.0571], ["Ga", 0.0, 0.3325, 0.0559], ["N", 0.0, 0.5, 0.0708], ["N", 0.1667, 0.8333, 0.0708], ["N", 0.0, 0.0, 0.0708], ["N", 0.1667, 0.3333, 0.0708], ["N", 0.3333, 0.6667, 0.0708], ["N", 0.3333, 0.1667, 0.0708], ["N", 0.5, 0.5, 0.0708], ["N", 0.6667, 0.8333, 0.0708], ["N", 0.5, 0.0, 0.0708], ["N", 0.6667, 0.3333, 0.0708], ["N", 0.8333, 0.6667, 0.0708], ["N", 0.8333, 0.1667, 0.0708], ["Ga", 0.0, 0.5, 0.1136], ["Ga", 0.1667, 0.8333, 0.1136], ["Ga", 0.0, 0.0, 0.1136], ["Ga", 0.1667, 0.3333, 0.1136], ["Ga", 0.3333, 0.6667, 0.1136], ["Ga", 0.3333, 0.1667, 0.1136], ["Ga", 0.5, 0.5, 0.1136], ["Ga", 0.6667, 0.8333, 0.1136], ["Ga", 0.5, 0.0, 0.1136], ["Ga", 0.6667, 0.3333, 0.1136], ["Ga", 0.8333, 0.6667, 0.1136], ["Ga", 0.8333, 0.1667, 0.1136], ["N", 0.1667, 0.6667, 0.1276], ["N", 0.3333, 1.0, 0.1276], ["N", 0.1667, 0.1667, 0.1276], ["N", 0.3333, 0.5, 0.1276], ["N", 0.5, 0.8333, 0.1276], ["N", 0.5, 0.3333, 0.1276], ["N", 0.6667, 0.6667, 0.1276], ["N", 0.8333, 1.0, 0.1276], ["N", 0.6667, 0.1667, 0.1276], ["N", 0.8333, 0.5, 0.1276], ["N", 0.0, 0.8333, 0.1276], ["N", 1.0, 0.3333, 0.1276], ["Ga", 0.1667, 0.6667, 0.1705], ["Ga", 0.3333, 1.0, 0.1705], ["Ga", 0.1667, 0.1667, 0.1705], ["Ga", 0.3333, 0.5, 0.1705], ["Ga", 0.5, 0.8333, 0.1705], ["Ga", 0.5, 0.3333, 0.1705], ["Ga", 0.6667, 0.6667, 0.1705], ["Ga", 0.8333, 1.0, 0.1705], ["Ga", 0.6667, 0.1667, 0.1705], ["Ga", 0.8333, 0.5, 0.1705], ["Ga", 0.0, 0.8333, 0.1705], ["Ga", 1.0, 0.3333, 0.1705], ["N", 0.0, 0.5, 0.1845], ["N", 0.1667, 0.8333, 0.1845], ["N", 0.0, 0.0, 0.1845], ["N", 0.1667, 0.3333, 0.1845], ["N", 0.3333, 0.6667, 0.1845], ["N", 0.3333, 0.1667, 0.1845], ["N", 0.5, 0.5, 0.1845], ["N", 0.6667, 0.8333, 0.1845], ["N", 0.5, 0.0, 0.1845], ["N", 0.6667, 0.3333, 0.1845], ["N", 0.8333, 0.6667, 0.1845], ["N", 0.8333, 0.1667, 0.1845], ["Ga", 0.0, 0.5, 0.2273], ["Ga", 0.1667, 0.8333, 0.2273], ["Ga", 0.0, 0.0, 0.2273], ["Ga", 0.1667, 0.3333, 0.2273], ["Ga", 0.3333, 0.6667, 0.2273], ["Ga", 0.3333, 0.1667, 0.2273], ["Ga", 0.5, 0.5, 0.2273], ["Ga", 0.6667, 0.8333, 0.2273], ["Ga", 0.5, 0.0, 0.2273], ["Ga", 0.6667, 0.3333, 0.2273], ["Ga", 0.8333, 0.6667, 0.2273], ["Ga", 0.8333, 0.1667, 0.2273], ["N", 0.1667, 0.6667, 0.2413], ["N", 0.3333, 1.0, 0.2413], ["N", 0.1667, 0.1667, 0.2413], ["N", 0.3333, 0.5, 0.2413], ["N", 0.5, 0.8333, 0.2413], ["N", 0.5, 0.3333, 0.2413], ["N", 0.6667, 0.6667, 0.2413], ["N", 0.8333, 1.0, 0.2413], ["N", 0.6667, 0.1667, 0.2413], ["N", 0.8333, 0.5, 0.2413], ["N", 0.0, 0.8333, 0.2413], ["N", 1.0, 0.3333, 0.2413], ["H", 0.3333, 1.0, 0.2636], ["H", 0.1667, 0.1667, 0.2636], ["H", 0.3333, 0.5, 0.2636], ["H", 0.5, 0.8333, 0.2636], ["H", 0.6667, 0.6667, 0.2636], ["H", 0.6667, 0.1667, 0.2636], ["H", 0.8333, 0.5, 0.2636], ["H", 0.0, 0.8333, 0.2636], ["H", 1.0, 0.3333, 0.2636], ["O", 0.818, 0.0132, 0.7025], ["O", 0.0167, 0.05, 0.9606], ["O", 0.6297, 0.1392, 0.7047], ["O", 0.2748, 0.2306, 0.7527], ["Hf", 0.61, 0.2756, 0.8722], ["O", 0.5063, 0.7598, 0.7905], ["Hf", 0.2621, 0.4066, 0.7477], ["Al", 0.1819, 0.6887, 0.6709], ["O", 0.8649, 0.4253, 0.757], ["O", 0.7214, 0.8411, 0.9609], ["O", 0.2595, 0.2913, 0.8503], ["O", 0.6508, 0.8605, 0.6557], ["O", 0.3255, 0.9085, 0.9098], ["O", 0.5389, 0.7139, 0.9156], ["Hf", 0.2183, 0.1227, 0.828], ["O", 0.0844, 0.1117, 0.7983], ["Al", 0.5276, 0.1287, 0.6751], ["Hf", 0.1313, 0.9488, 0.6849], ["O", 0.0504, 0.3032, 0.7631], ["O", 0.7732, 0.593, 0.6543], ["O", 0.981, 0.1036, 0.8617], ["O", 0.1987, 0.1384, 0.7016], ["O", 0.3501, 0.8085, 0.8318], ["Al", 0.8458, 0.0052, 0.9442], ["Hf", 0.5997, 0.9503, 0.7717], ["O", 0.426, 0.2625, 0.8171], ["O", 0.814, 0.0635, 0.8036], ["Hf", 0.3723, 0.5558, 0.9358], ["Al", 0.4642, 0.1608, 0.7927], ["Hf", 0.3821, 0.159, 0.7266], ["O", 0.0231, 0.7022, 0.7552], ["O", 0.9354, 0.3163, 0.7078], ["O", 0.297, 0.535, 0.8433], ["Al", 0.9053, 0.665, 0.7221], ["O", 0.547, 0.0588, 0.8033], ["O", 0.5296, 0.5485, 0.9595], ["Al", 0.943, 0.1272, 0.7753], ["O", 0.7048, 0.2941, 0.9112], ["O", 0.4888, 0.4611, 0.6557], ["Al", 0.9212, 0.4545, 0.8368], ["Hf", 0.8357, 0.136, 0.8429], ["O", 0.8043, 0.1245, 0.9585], ["O", 0.3578, 0.0344, 0.6922], ["O", 0.3491, 0.49, 0.7896], ["O", 0.8407, 0.9544, 0.9072], ["O", 0.7512, 0.2737, 0.845], ["O", 0.6247, 0.3336, 0.9635], ["O", 0.4239, 0.9035, 0.7517], ["Al", 0.1801, 0.1867, 0.9445], ["O", 0.3335, 0.6923, 0.6493], ["O", 0.7319, 0.6571, 0.907], ["O", 0.1633, 0.8256, 0.6525], ["O", 0.2829, 0.1476, 0.6509], ["Hf", 0.4268, 0.4605, 0.8316], ["O", 0.0138, 0.8476, 0.9094], ["Al", 0.8941, 0.6819, 0.8903], ["O", 0.8529, 0.784, 0.8615], ["Hf", 0.58, 0.6364, 0.7669], ["Hf", 0.2897, 0.6366, 0.8106], ["O", 0.6489, 0.9609, 0.8568], ["O", 0.8781, 0.1731, 0.6548], ["O", 0.579, 0.6488, 0.8517], ["Hf", 0.2313, 0.7778, 0.7349], ["O", 0.9995, 0.3442, 0.8442], ["O", 0.4546, 0.5351, 0.7349], ["O", 0.6917, 0.832, 0.7496], ["Al", 0.8464, 0.9099, 0.7284], ["O", 0.0754, 0.5648, 0.8078], ["Hf", 0.1193, 0.3231, 0.8789], ["O", 0.1706, 0.565, 0.7458], ["O", 0.1997, 0.9605, 0.7367], ["O", 0.1575, 0.8136, 0.9606], ["O", 0.8318, 0.5182, 0.8099], ["O", 0.127, 0.1633, 0.9081], ["O", 0.1978, 0.3847, 0.7034], ["O", 0.8812, 0.5579, 0.8627], ["O", 0.7646, 0.4897, 0.7076], ["O", 0.7395, 0.594, 0.7529], ["O", 0.7811, 0.1089, 0.752], ["Al", 0.5019, 0.9614, 0.8381], ["O", 0.549, 0.2582, 0.7586], ["Al", 0.8317, 0.997, 0.6651], ["Hf", 0.5144, 0.182, 0.9388], ["O", 0.3233, 0.1634, 0.958], ["Al", 0.7031, 0.4192, 0.7442], ["Al", 0.1486, 0.0519, 0.7655], ["O", 0.161, 0.3254, 0.6509], ["Al", 0.8966, 0.4124, 0.9244], ["O", 0.462, 0.0723, 0.8588], ["Al", 0.0149, 0.9967, 0.8892], ["Al", 0.3213, 0.0215, 0.8845], ["Al", 0.6911, 0.6819, 0.9429], ["Al", 0.6461, 0.4509, 0.6751], ["O", 0.4855, 0.3239, 0.7003], ["O", 0.6197, 0.2915, 0.6552], ["O", 0.9893, 0.3523, 0.9035], ["O", 0.9786, 0.0155, 0.7524], ["Hf", 0.7427, 0.601, 0.8372], ["O", 0.607, 0.5538, 0.8039], ["O", 0.9477, 0.5949, 0.9173], ["O", 0.9744, 0.9697, 0.6556], ["O", 0.9216, 0.8252, 0.7091], ["O", 0.9426, 0.4383, 0.9612], ["O", 0.1731, 0.0063, 0.8658], ["Hf", 0.3068, 0.3116, 0.6762], ["Al", 0.0012, 0.4051, 0.7418], ["Al", 0.3201, 0.8463, 0.9441], ["O", 0.0576, 0.5074, 0.6577], ["O", 0.2258, 0.3551, 0.9596], ["Al", 0.9558, 0.5718, 0.782], ["O", 0.3362, 0.7732, 0.6972], ["O", 0.2893, 0.4571, 0.9015], ["Al", 0.4719, 0.8299, 0.6684], ["O", 0.276, 0.0406, 0.7907], ["O", 0.0809, 0.7167, 0.701], ["O", 0.4669, 0.9982, 0.9604], ["O", 0.5046, 0.9902, 0.6521], ["O", 0.3266, 0.694, 0.9573], ["Al", 0.0487, 0.3516, 0.6759], ["Hf", 0.6738, 0.7907, 0.8823], ["Al", 0.7837, 0.149, 0.7146], ["O", 0.4308, 0.1935, 0.9007], ["O", 0.592, 0.4316, 0.8572], ["O", 0.8463, 0.6912, 0.9613], ["Al", 0.0003, 0.7417, 0.9401]]}, "definitions": "The barrier for holes is the channel's valence edge less the insulator's, and that for electrons is the insulator's conduction edge less the channel's. By our own rule, the glass's valence edge passes over one filled level for every 20 anions, which in oxides usually puts it 0.2 to 0.7 eV under the highest, and with nitrogen can put it further. Its conduction edge passes over up to as many empty levels that are spread over fewer than ten atoms.", "run_times": ["r²SCAN and HSE06 on the channel's crystal (4 atoms): 11 s on 16 vCPUs (Intel Xeon).", "melt, quench and vibrations of the glass with PET-MAD, 6 runs (108 atoms): 1,012 to 2,528 s each on 4 vCPUs (AMD EPYC, Intel Xeon).", "r²SCAN relaxation of the glass in the DFT code, 6 runs (108 atoms): 90 to 277 s each on 16 vCPUs (AMD EPYC, Intel Xeon).", "levels of the glass in the DFT code, once with HSE06 and twice with dielectric-dependent PBE0, 6 runs (108 atoms): 257 to 540 s each on 16 vCPUs (AMD EPYC, Intel Xeon).", "melt and quench of the insulator on the channel with PET-MAD, 10 runs (293 atoms): 744 to 1,775 s each on 16 vCPUs (AMD EPYC, Intel Xeon).", "r²SCAN relaxation of the stack in the DFT code, 10 runs (383 atoms): 344 to 1,208 s each on 16 vCPUs (AMD EPYC, Intel Xeon)."]}